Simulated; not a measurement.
{"formula": "K4La3PuO8", "space_group": "R-3m", "property": "refractive index and optical absorption", "method": {"name": "r²SCAN by independent particles, moved to HSE06's gap, without excitons, local fields, phonons or spin–orbit coupling", "program": "dft", "known_error": "We have no test on magnets, and in our tests on 54 other crystals with direct gaps over 1.2 eV, it missed the refractive index measured below the gap by 3% on average."}, "notes": ["Spin–orbit coupling, which is left out, splits a partly filled f shell, and may change the gap and this spectrum markedly.", "The onsets share the error of HSE06's gap. We have no test on such magnets, and in our tests on four magnetic dioxides of actinides HSE06 missed the measured gap by 0.3 eV on average.", "Coordinates of k are in the reciprocal axes of the conventional cell.", "The remaining notes are on the crystal's structure and ground state.", "A partly filled 5f shell has several states in r²SCAN, and a calculation can end in one that is up to 0.1 eV per atom above the lowest, with another gap and another ranking of the magnetic orders.", "r²SCAN puts the filled 5f levels of plutonium too high and the empty ones too low, so the real gap may be much wider than r²SCAN's, as it was by 1.5 to 2 eV in our tests of three dioxides.", "With spin–orbit coupling a gap in r²SCAN is usually too narrow, so it needn't be nearer the real one than the gap without.", "r²SCAN can choose the wrong magnetic order, or give one to a crystal that really has none."], "caution": "Some of these results are doubtful; see the notes after them.", "structure": {"cell": {"a": 7.373, "c": 18.639}, "sites": [["K", "3a", 0, 0, 0], ["K", "9e", 0.5, 0, 0], ["La", "9d", 0.5, 0, 0.5], ["Pu", "3b", 0, 0, 0.5], ["O", "6c", 0, 0, 0.2311], ["O", "18h", 0.1634, 0.8366, 0.5641]], "relaxed_in": "r²SCAN", "starting_structure": "a calculated one from the Alexandria database"}, "values": {"refractive_index_at_long_wavelengths": 1.86, "electronic_permittivity": 3.47, "refractive_index_at_589_nm": 1.92, "refractive_index_at_589_nm_by_polarisation": {"across c": 1.96, "along c": 1.82}, "birefringence_at_long_wavelengths": 0.123, "birefringence_at_589_nm": 0.15, "abbe_number": null, "onset_of_direct_absorption_at_1_per_μm_eV": 2.74, "onset_above_band_gap_eV": 0.14, "onset_of_direct_absorption_at_10_per_μm_eV": 6.15, "direct_absorption_at_589_nm_per_μm": 0, "efficiency_of_an_ideal_solar_cell_0.5_μm_thick_by_direct_absorption_percent": 7.2}, "ground_state": {"method": "r²SCAN", "program": "dft", "energy_above_hull_meV_per_atom": 2, "magnetic_order": "ferromagnetic", "kind_of_order_is_decided_in_this_method": false}, "notes_on_the_results": {"notes": ["Every transition is moved up by 1.53 eV, which makes the least direct gap 2.60 eV, as in HSE06. That is also its band gap. The calculated cell is nearly 4 copies of a smaller one, whose bands it folds together, so the least direct gap here may be an indirect gap of that smaller cell.", "The transition across r²SCAN's least direct gap, at a point near k = (0.25, 0.25, 0) in this cell's folded zone, is forbidden or nearly so: its Kane energy 2|p|²/m is under 0.01 eV. No transition at that point up to 3.0 eV higher has a mean Kane energy of 1 eV.", "Some polarisation reaches 1 per μm at 2.72 eV, and at 2.99 eV all of them do, a spread of 0.27 eV. By axis, it is first reached at 2.73 eV across c and 2.91 eV along c. In between, the strongest absorption falls back to 1.6 per μm, at 2.86 eV.", "Up to 10 eV, the mean ε₂, smoothed by 0.1 eV, has peaks of 0.72 at 3.8 eV and 4.1 at 8.6 eV.", "The mean index rises by 0.0569 from 656 to 486 nm, for an Abbe number of 16.1, which doesn't count, since the crystal absorbs at or near those wavelengths.", "Sunlight (AM1.5G) offers 5.1 mA/cm² above the band gap of 2.60 eV, of which a film 500 nm thick on a mirror, with no reflection at its front, absorbs 3.4. With only the radiative loss of a perfect absorber with that gap, a film's efficiency would be 7.2%. That is as uncertain as the absorption near the edge.", "The shift exceeds the gap that it corrects, so the strength of the absorption near the edge is uncertain. Where that absorption is strong, the index is uncertain too, even at long wavelengths. In a magnet one shift for all transitions is crude, and those within an ion's own shell, which colour many such crystals, are missing. Its magnetic order, with its orbitals, has less symmetry than the given structure, and so adds to any difference between polarisations. Domains, or warmth, would average that part out. With Pu, spin–orbit coupling could lower the edge by anything from almost nothing to about 1.2 eV, and no value from this spectrum is corrected for that. If p, d or f levels of Pu form a band edge, spin–orbit coupling mixes them, which can brighten a weak or forbidden transition, though not one that parity forbids, and can shrink the spread between polarisations. r²SCAN misplaces the f levels of La and Pu, so the transitions from or to them are unreliable.", "The order of its spins splits polarisations that the given structure makes alike, so the spread of the onsets is unsure, and the birefringence may owe something to that order.", "The remaining notes are on the crystal's structure and ground state.", "The ground state's moments on plutonium are the spins alone, without the orbital moments that spin–orbit coupling brings. The real moments on plutonium, and their order, may be quite different, or they may vanish.", "The magnetic order is undecided, since the lowest states are too close to rank with confidence. The spins lie 7.4 Å or more apart and hardly couple, so they would be paramagnetic at all but the lowest temperatures."]}, "run_times": {"this_property": ["HSE06 single point with band energies, 2 runs (16 atoms, 3×3×3 k-mesh, bands at 7 k-points, spin-polarised): 5.8 to 7.0 min each on 16 vCPUs (Intel Xeon).", "PBEsol+U single point, 2 runs (16 atoms, 2×2×2 k-mesh, spin-polarised): 10 to 18 s each on 4 vCPUs (Intel Xeon).", "PBEsol+U search for the lowest filling of the orbitals (16 atoms, 2×2×2 k-mesh, spin-polarised, light settings): 40 s on 4 vCPUs (Intel Xeon).", "r²SCAN single point with independent-particle optics, 2 runs (16 atoms, 5×5×5 k-mesh, spin-polarised): 68 s (1 k-point for the optics, 71 empty bands) and 19 min (106 empty bands, k·p interpolation between the k-points) on 16 vCPUs (Intel Xeon).", "Together these used 9.0 vCPU-hours."]}}